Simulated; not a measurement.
{"formula": "BaMn2(P2O7)2", "space_group": "P-1", "property": "dielectric response", "method": {"name": "r²SCAN+U (U = 1.7 eV on Mn) finite displacements for the vibrations and the Born charges, by forces and Berry phases, and HSE06 perturbation theory for the electronic permittivity, at 0 K, in its magnetic order", "program": "dft", "known_error": "In our tests of this method on magnetic insulators in which HSE06 gave a value, most of them with a U, the electronic permittivity was typically 5% from the measured one (12 crystals, whose mean errors reached 10%), and the static one typically 7% (15, many measured at room temperature, whose mean errors reached 21%)."}, "notes": ["Perturbation theory here doesn't take r²SCAN with spin, so the electronic permittivity is HSE06's, on the same structure.", "The indices and the reflectance, at normal incidence, hold well below the gap and above the vibrations, and the polarisability is by Clausius and Mossotti's relation. A single permittivity is a mean over directions, and the single index and the reflectance follow from the mean electronic permittivity. The principal indices are listed lowest first, and the birefringence is their spread.", "Tensors have x along a and y in the plane of a and b, and a Born tensor is that of the atom at its site's listed position, with a row for each direction of the field. An element's sites are numbered in the structure's order.", "The listed frequencies are harmonic, at Γ and transverse, with each degenerate set given once. Stability away from Γ wasn't calculated.", "The remaining notes are on the crystal's structure and ground state.", "In our tests on oxides, the gap in r²SCAN with a U missed measured ones by 0.5 eV on average, and was about as often too wide as too narrow.", "r²SCAN+U can choose the wrong magnetic order, or give one to a crystal that really has none."], "values": {"static_permittivity": 7.44, "electronic_permittivity": 2.91, "ionic_permittivity": 4.54, "refractive_index": 1.7, "principal_refractive_indices": [1.625, 1.718, 1.768], "birefringence": 0.143, "reflectance_below_the_gap": 0.068, "electronic_polarisability_Å3_per_formula_unit": 26.2, "static_permittivity_tensor": [[7.87, 0.12, -0.14], [0.12, 7.62, -0.25], [-0.14, -0.25, 6.85]], "electronic_permittivity_tensor": [[3.03, -0.09, -0.01], [-0.09, 3.05, 0.01], [-0.01, 0.01, 2.64]], "born_charges_e": [{"site": "Ba", "mean": 2.74, "tensor": [[2.77, -0.05, 0.32], [-0.12, 3.09, 0.04], [0.27, 0.07, 2.36]]}, {"site": "Mn", "mean": 3.56, "tensor": [[3.84, -0.41, -0.31], [-0.18, 3.75, 0], [0.26, 0.06, 3.1]]}, {"site": "P1", "mean": 3.81, "tensor": [[4.81, 0.46, 0.2], [0.22, 3.45, -0.14], [-0.44, 0.44, 3.19]]}, {"site": "P2", "mean": 3.89, "tensor": [[3.15, -0.03, 0.26], [-0.51, 4.59, 0.52], [-0.46, -0.41, 3.94]]}, {"site": "O1", "mean": -1.85, "tensor": [[-3.24, -0.96, -0.48], [-0.55, -1.25, -0.1], [-0.31, -0.19, -1.07]]}, {"site": "O2", "mean": -1.71, "tensor": [[-1.51, 0.28, 0.14], [0.26, -1.47, -0.36], [0.21, -0.58, -2.14]]}, {"site": "O3", "mean": -1.74, "tensor": [[-1.92, -0.86, 0.42], [-0.82, -1.86, 0.53], [0.54, 0.56, -1.44]]}, {"site": "O4", "mean": -1.86, "tensor": [[-1.43, 0.67, -0.52], [0.7, -2.72, 0.37], [-0.45, 0.33, -1.43]]}, {"site": "O5", "mean": -1.87, "tensor": [[-3.19, 0.61, 0.2], [0.43, -1.37, 0.15], [0.39, 0.05, -1.05]]}, {"site": "O6", "mean": -1.98, "tensor": [[-1.0, 0.24, -0.08], [0.45, -3.45, -0.98], [-0.02, -0.5, -1.49]]}, {"site": "O7", "mean": -1.63, "tensor": [[-0.89, 0.04, 0.02], [0.07, -1.21, 0], [0.15, 0.2, -2.8]]}], "infrared_active_frequencies_cm-1": [69, 108, 116, 155, 174, 183, 206, 220, 243, 263, 304, 332, 345, 391, 412, 431, 486, 530, 555, 561, 587, 616, 764, 899, 962, 986, 1014, 1062, 1146, 1254], "permittivity_that_each_adds": [0.63, 0.49, 0.3, 0.22, 0.06, 0.12, 0.06, 0.14, 0.53, 0.11, 0.04, 0.11, 0.03, 0.3, 0.16, 0.02, 0.08, 0.06, 0.16, 0.07, 0.09, 0.0, 0.04, 0.1, 0.22, 0.11, 0.12, 0.05, 0.09, 0.04], "other_optical_frequencies_cm-1": [87, 105, 151, 167, 178, 199, 208, 213, 247, 260, 321, 330, 346, 408, 415, 443, 509, 536, 558, 564, 595, 620, 776, 896, 967, 989, 1021, 1077, 1138, 1219], "highest_polar_longitudinal_frequency_cm-1": 1301}, "structure": {"cell": {"a": 6.038, "b": 6.101, "c": 8.196, "alpha": 96.87, "beta": 100.2, "gamma": 105.08}, "sites": [["Ba", "1a", 0, 0, 0], ["Mn", "2i", 0.3798, 0.6918, 0.2324], ["P", "2i", 0.1764, 0.4697, 0.8028], ["P", "2i", 0.4797, 0.2448, 0.3356], ["O", "2i", 0.0726, 0.6872, 0.269], ["O", "2i", 0.2028, 0.647, 0.9546], ["O", "2i", 0.2558, 0.6036, 0.6566], ["O", "2i", 0.3164, 0.3664, 0.2372], ["O", "2i", 0.3288, 0.3059, 0.836], ["O", "2i", 0.4339, 0.0157, 0.2172], ["O", "2i", 0.4532, 0.2299, 0.5105]], "relaxed_in": "r²SCAN+U (U = 1.7 eV on Mn)", "starting_structure": "a guess, made by putting other elements into another crystal's structure, and relaxing or resizing it with learned potentials"}, "ground_state": {"method": "r²SCAN+U", "program": "dft", "energy_above_hull_meV_per_atom": 0, "magnetic_order": "antiferromagnetic"}, "notes_on_the_results": {"notes": ["Of the 4.54 that the ions add to the mean permittivity, 0.63 comes from the vibration at 69 cm⁻¹ (kinetic energy 76% Ba and 11% O), 0.53 from that at 243 cm⁻¹ (46% O and 44% Mn) and 0.49 from that at 108 cm⁻¹ (72% Ba and 17% O). The polar vibrations' mean frequency, weighted by what each adds and taken over inverse squares, is 139 cm⁻¹.", "The lowest optical vibration's kinetic energy is 76% Ba and 11% O, and the highest one's 60% O and 40% P.", "The structure's symmetry forbids piezoelectricity.", "For comparison, the crystal was relaxed again and calculated wholly in PBEsol, with a U of 3.9 eV on Mn. Its volume there is 0.1% smaller. Its gap on the k-mesh is then 1.43 eV. That gives a mean electronic permittivity of 3.43 and a static one of 8.31, with the lowest vibration at 64 cm⁻¹. That relaxation, and any run in PBEsol with phonons or Berry phases, count in this record's times, but not in its values."]}, "run_times": {"this_property": ["r²SCAN+U finite-difference Γ-point phonons with their ground state (21 atoms, 64 k-points, spin-polarised): 19 min on 16 vCPUs (AMD EPYC).", "r²SCAN+U single point with Berry-phase polarisation, 64 runs (21 atoms, 100 k-points, spin-polarised): 18 to 75 s each on 16 vCPUs, summing to 31 min.", "HSE06 single point (21 atoms, 18 k-points, spin-polarised): 2.7 min on 16 vCPUs (AMD EPYC).", "HSE06 DFPT permittivity and Born charges with their ground state (21 atoms, 18 k-points, further k-points of its own for the field's response, spin-polarised): 9.9 min on 32 vCPUs (Intel Xeon).", "PBEsol+U single point, 4 runs (21 atoms, spin-polarised): from 15 s (18 k-points, light settings) to 31 s (36 k-points) on 4 vCPUs (AMD EPYC), summing to 88 s.", "PBEsol+U single point (21 atoms, 144 k-points, spin-polarised): 34 s on 16 vCPUs (AMD EPYC).", "PBEsol+U search for the lowest filling of the orbitals, 2 runs (21 atoms, 12 k-points, spin-polarised, light settings): 17 to 18 s each on 4 vCPUs (AMD EPYC).", "PBEsol+U relaxation (21 atoms, 36 k-points, spin-polarised, 9 steps): 25 s on 16 vCPUs (AMD EPYC).", "PBEsol+U single point with band energies, 3 runs (21 atoms, 144 k-points, spin-polarised): from 20 s (bands at 15 k-points) to 65 s (bands at 158 k-points) on 16 vCPUs (AMD EPYC), summing to 2.0 min.", "PBEsol+U DFPT Γ-point phonons, permittivity and Born charges with their ground state (21 atoms, 64 k-points, further k-points of its own for the field's response, spin-polarised): 7.3 min on 16 vCPUs (Intel Xeon).", "Together these used 22 vCPU-hours."]}}